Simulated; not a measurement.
{"series": "Exchange of hydroxide, oxide or water for Cl⁻, and a proton, to give M(III) with 1 × chloride, at a net charge of 0", "what_changes": "the element M", "about": "These values are gathered from the members' own records, and the series may have further members that aren't given here. A pair of members is compared in the methods that have both. The methods disagree on it if two put it in opposite orders, each by more than any stated margin, and it's otherwise too close to tell if one is within that margin. Signs are counted likewise. A percentage is null where the mean size is within the margin. Agreement between methods doesn't show that they're right.", "quantities": [{"quantity": "log₁₀ K of exchange, with 12 outer waters", "methods_and_checks": ["Single points in def2-TZVPD and SMD water, with any CCSD(T) in a local approximation (DLPNO) and near its basis limit, on B3LYP-D4's structures and vibrations of the lowest forms that a learned potential proposed, at 25 °C. Any CCSD(T) has ωB97M-V's outer waters. All methods share their arrangements, which scatter by about 6 kJ/mol a solute, so small differences between members may be chance. We found too few measured constants of this sort to check it. As a rough guide, this is the check of our binding constants. Against 553 binding constants that were measured, or follow from measured constants, ωB97M-V's values with 12 outer waters were 2.5 powers of ten off on average (50% of their mean size), with a mean error of +1.8."], "members": [{"member": "As", "note": "[As(OH)₃] + Cl⁻ + H⁺ ⇌ [AsCl(OH)₂] + H₂O. Its record lists a doubt.", "ωB97M-V": -2.8, "PBE0-D3(BJ)": -3.2, "r²SCAN-D4": -3.9, "CCSD(T)": -1.3}, {"member": "Sb", "note": "[Sb(OH)₃] + Cl⁻ + H⁺ ⇌ [SbCl(OH)₂] + H₂O.", "ωB97M-V": -0.2, "PBE0-D3(BJ)": -0.8, "r²SCAN-D4": -2.3, "CCSD(T)": 0.4}], "agreement": {"margin": 0.5, "all methods": {"on_each_member's_sign": {"agree": 1, "disagree": 0, "too_close_to_tell": 1}, "on_each_pair's_order": {"agree": 1, "disagree": 0}}, "PBE0-D3(BJ) against ωB97M-V": {"on_each_member's_sign": {"agree": 1, "disagree": 0, "too_close_to_tell": 1}, "on_each_pair's_order": {"agree": 1, "disagree": 0}, "mean_difference": -0.5, "mean_absolute_difference_as_percent_of_the_mean_size": 33.3, "mean_absolute_difference_in_changes_between_members_as_percent_of_their_mean_size": 7.7}, "r²SCAN-D4 against ωB97M-V": {"on_each_member's_sign": {"agree": 1, "disagree": 0, "too_close_to_tell": 1}, "on_each_pair's_order": {"agree": 1, "disagree": 0}, "mean_difference": -1.6, "mean_absolute_difference_as_percent_of_the_mean_size": 106.7, "mean_absolute_difference_in_changes_between_members_as_percent_of_their_mean_size": 38.5}, "CCSD(T) against ωB97M-V": {"on_each_member's_sign": {"agree": 1, "disagree": 0, "too_close_to_tell": 1}, "on_each_pair's_order": {"agree": 1, "disagree": 0}, "mean_difference": 1.05, "mean_absolute_difference_as_percent_of_the_mean_size": 70.0, "mean_absolute_difference_in_changes_between_members_as_percent_of_their_mean_size": 34.6}}}, {"quantity": "log₁₀ K of exchange, with no outer waters", "methods_and_checks": ["Single points in def2-TZVPD and SMD water, with any CCSD(T) in a local approximation (DLPNO) and near its basis limit, on B3LYP-D4's structures and vibrations of the lowest forms that a learned potential proposed, at 25 °C. Each species' form was chosen by ωB97M-V, allowing for outer waters, and so needn't be its lowest without them, or in another method. We found too few measured constants of this sort to check it. As a rough guide, this is the check of our binding constants. Against 553 binding constants that were measured, or follow from measured constants, ωB97M-V's values with no outer waters were 9.3 powers of ten off on average (185% of their mean size), with a mean error of +9.3."], "members": [{"member": "As", "note": "[As(OH)₃] + Cl⁻ + H⁺ ⇌ [AsCl(OH)₂] + H₂O. Its record lists a doubt.", "ωB97M-V": 1.8, "PBE0-D3(BJ)": 5.5, "r²SCAN-D4": 3.9, "LC-ωPBE-D3(BJ)": 4.6, "CCSD(T)": 4.9}, {"member": "Sb", "note": "[Sb(OH)₃] + Cl⁻ + H⁺ ⇌ [SbCl(OH)₂] + H₂O.", "ωB97M-V": 5.9, "PBE0-D3(BJ)": 9.6, "r²SCAN-D4": 7.8, "LC-ωPBE-D3(BJ)": 9.1, "CCSD(T)": 8.1}], "agreement": {"margin": 0.5, "all methods": {"on_each_member's_sign": {"agree": 2, "disagree": 0}, "on_each_pair's_order": {"agree": 1, "disagree": 0}}, "PBE0-D3(BJ) against ωB97M-V": {"on_each_member's_sign": {"agree": 2, "disagree": 0}, "on_each_pair's_order": {"agree": 1, "disagree": 0}, "mean_difference": 3.7, "mean_absolute_difference_as_percent_of_the_mean_size": 96.1, "mean_absolute_difference_in_changes_between_members_as_percent_of_their_mean_size": 0.0}, "r²SCAN-D4 against ωB97M-V": {"on_each_member's_sign": {"agree": 2, "disagree": 0}, "on_each_pair's_order": {"agree": 1, "disagree": 0}, "mean_difference": 2.0, "mean_absolute_difference_as_percent_of_the_mean_size": 51.9, "mean_absolute_difference_in_changes_between_members_as_percent_of_their_mean_size": 4.9}, "LC-ωPBE-D3(BJ) against ωB97M-V": {"on_each_member's_sign": {"agree": 2, "disagree": 0}, "on_each_pair's_order": {"agree": 1, "disagree": 0}, "mean_difference": 3.0, "mean_absolute_difference_as_percent_of_the_mean_size": 77.9, "mean_absolute_difference_in_changes_between_members_as_percent_of_their_mean_size": 9.8}, "CCSD(T) against ωB97M-V": {"on_each_member's_sign": {"agree": 2, "disagree": 0}, "on_each_pair's_order": {"agree": 1, "disagree": 0}, "mean_difference": 2.65, "mean_absolute_difference_as_percent_of_the_mean_size": 68.8, "mean_absolute_difference_in_changes_between_members_as_percent_of_their_mean_size": 22.0}}}, {"quantity": "the product's shortest bond from the centre to that ligand, in Å", "methods_and_checks": ["B3LYP-D4 in C-PCM water, with no outer waters. Each species' form was chosen by ωB97M-V, allowing for outer waters, and so needn't be its lowest without them, or in another method."], "members": [{"member": "As", "note": "In [AsCl(OH)₂].", "B3LYP-D4": 2.306}, {"member": "Sb", "note": "In [SbCl(OH)₂].", "B3LYP-D4": 2.468}]}]}